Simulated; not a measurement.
{"formula": "MoS2", "space_group": "P6_3/mmc", "property": "point defect", "of": {"defect": "Mn on Mo's site"}, "method": {"name": "r²SCAN+rVV10 supercell at one k-point, searched from several starting structures in PBEsol, corrected for its size, and set against HSE06's band edges, with the energies of the states that are stable or nearly so from a larger supercell of 114 atoms", "program": "VASP 6.6.1, with our DFT code for the band edges and the permittivity, and pydefect 0.10.1 for the correction", "known_error": "Twenty-nine levels of Ti to Cu, nearly all in tetrahedral semiconductors, were 0.2 eV from measured ones on average, but both in gaps of over 3.5 eV were 0.8 too high; formation energies were 0.5 eV off for Schottky and Frenkel pairs, nearly all in halides, and a like calculation of neutral oxygen vacancies was 0.8 eV off; those tests had no larger supercell. This method failed a later check on 3d metals on a host atom's site, though it would have passed without the cases in Ge. It missed 8 of 35 measured levels, and we allowed at most a fifth. With each missed one put at a band edge, it was off by 19% of the gap on average, and a guess of mid-gap by 23%. That leaves out 10 more, which it hadn't been run for. Of the 19 in hosts other than Ge it missed 1, and was off by 10%, against that guess's 24%."}, "notes": ["Charges from +3 to −3 were calculated, in a supercell of 54 atoms whose images lie 9.5 Å apart. There, at one mean-value k-point, away from Γ, VASP relaxed 39 defect structures with PBEsol, and then, with r²SCAN+rVV10, the best at each charge that the defect held. A relaxation stops, often at its first step in the second functional, once it is predicted to gain under 4 meV more in the first or 8 meV in the second, and that gain is counted. One that runs out of steps may have up to 50 meV left. The size correction (after Kumagai and Oba) uses a static permittivity of 5.8 to 14.8 by axis."], "caution": "Some of these results are doubtful; see the notes after them.", "values": {"host_band_gap_eV": 1.47, "stable_charges": [1, 0, -1, -2], "transition_levels": [{"charges": "+1/0", "above_valence_band_eV": 0.23, "below_conduction_band_eV": 1.25}, {"charges": "0/-1", "above_valence_band_eV": 0.83, "below_conduction_band_eV": 0.65}, {"charges": "-1/-2", "above_valence_band_eV": 1.4, "below_conduction_band_eV": 0.07}], "formation_energy_with_fermi_level_at_valence_band_top_eV": {"+1": 1.35, "0": 1.58, "-1": 2.4, "-2": 3.8}, "formation_energy_with_fermi_level_in_mid_gap_eV": 1.58, "growth_for_these_energies": {"favours_the_defect": "most", "chemical_potentials_from_elements_at_0_K_eV": {"Mn": -2.01, "Mo": -2.59}, "in_equilibrium_with": ["solid MnS₂ (structure by analogy)"]}, "unpaired_electrons": {"+1": 0, "0": 1, "-1": 2, "-2": 3}, "capture_of_a_carrier": {"charge_before": -1, "captures": "hole", "zero_phonon_line_eV": 0.83, "relaxation_energy_eV": 0.08, "mean_phonon_energy_meV": null, "huang_rhys_factor": null, "classical_barrier_to_nonradiative_capture_eV": null, "emission_peak_if_radiative_eV": 0.75, "emission_width_at_300_K_eV": 0.15}}, "structure": {"cell": {"a": 3.173, "c": 12.435}, "sites": [["Mo", "2c", "1/3", "2/3", 0.25], ["S", "4f", "1/3", "2/3", 0.6249]], "relaxed_in": "r²SCAN+rVV10", "starting_structure": "a measured one from the Crystallography Open Database"}, "ground_state": {"method": "r²SCAN+rVV10", "program": "our DFT code", "energy_above_hull_meV_per_atom": 0, "magnetic_order": "none"}, "notes_on_the_results": {"notes": ["Aligned by the mean electrostatic potential, HSE06's valence-band top lies 0.28 eV below r²SCAN+rVV10's, and its conduction-band bottom 0.18 eV above r²SCAN+rVV10's, whose gap is 1.02 eV with the supercell's settings. Unless it is said below, a deep level stays put while those edges move, so its depth changes by that edge's shift.", "With r²SCAN+rVV10, VASP also relaxed the states that are stable or nearly so in a larger supercell, of 114 atoms whose images lie 13.8 Å apart, and corrected them likewise. That changed their energies by 0.00 eV at +1, +0.10 eV at 0, 0.00 eV at −1 and −0.02 eV at −2. The results include those changes, while the structures, the relaxation that follows a capture and any other state's energy are the first cell's. Counting from the valence-band top, the first cell alone gave (+1/0) at 0.12 eV; (0/−1) at 0.93 eV; (−1/−2) at 1.42 eV. A still larger cell might move (+1/0), (0/−1) and the formation energy by up to as much again, either way.", "At a charge of +1, it has 6 S at 2.30 Å, where Mo had 6 S at 2.40 Å. At a charge of 0, with one unpaired electron and 60% of the atoms' spin on one Mn, it has 6 S at 2.31 Å, where Mo had 6 S at 2.40 Å. At a charge of −1, with two unpaired electrons and 68% of the atoms' spin on one Mn, it has 6 S at 2.30 Å, where Mo had 6 S at 2.40 Å. At a charge of −2, with three unpaired electrons and 76% of the atoms' spin on one Mn, it has 6 S at 2.31 Å, where Mo had 6 S at 2.40 Å.", "At a charge of −1 the defect can capture a hole from the valence-band top, which frees 0.83 eV. The atoms then move, by 1.3 amu^½ Å in mass-weighted distance, and give 0.08 eV to phonons, so the emission peaks at 0.75 eV. They relax too little within the cell for the phonons' energy to be told from noise, but by a classical estimate the band is 0.15 eV wide at half its height at 300 K. As it came, that energy is 23 meV, for a Huang–Rhys factor of 3.4, which is only for information. The two states' parabolas cross 1.8 eV up, which is the classical barrier to capture without light. Any error in HSE06's gap passes into these energies. This isn't the light of a transition within Mn's own d or f shells, which wasn't calculated. With so little relaxation the barrier can't be told from noise either. In our tests in GaN, this method's emission peaks were 0.15 to 0.9 eV too low.", "Where Mn has a partly filled d or f shell, its levels are less sure, since r²SCAN misplaces such a shell. That near the conduction-band bottom, and at so high a charge, (−1/−2) may not lie in the gap at all, given the error of the correction for the cell's size.", "The level (+1/0) lies inside r²SCAN's own valence band, and would leave the gap if it moved with that edge to HSE06's. The level (−1/−2) lies inside r²SCAN's own conduction band, and would leave the gap if it moved with that edge to HSE06's. Only the nearest neighbours are listed, so longer bonds may be left out.", "This defect has settled charges or levels only in r²SCAN+rVV10, so no other functional confirms them. The defect wasn't calculated in DD-RSH-CAM.", "Across a series of dopants on Mo's site in this crystal, r²SCAN+rVV10, HSE06 and DD-RSH-CAM agree on the trend of the levels that all three give as values. Among 20 dopants, 224 pairs of those levels have the same charges and lie at least 5% of the gap apart in some functional, and all three put 224 of these pairs in the same order. That leaves out any level that one of them doesn't settle, on which they may agree less. On whether a dopant can turn positive, negative, both or neither anywhere in the gap, they agree for 19 of the 20 whose stable charges all three give.", "The remaining notes are on the crystal's structure and ground state.", "At its size, the gap in r²SCAN+rVV10 is typically 20 to 40% too narrow, by our tests, and can be under half the real one."]}, "run_times": {"this_property": ["Our DFT code, r²SCAN single point, 2 runs (6 atoms): 4 s (98 k-points) and 9 s (432 k-points) on 4 vCPUs (Intel Xeon).", "Our DFT code, r²SCAN single point with band energies, 4 runs (6 atoms): from 7 s (98 k-points, bands at 8 k-points) to 11 s (98 k-points, bands at 79 k-points) on 4 vCPUs (Intel Xeon), summing to 34 s.", "Our DFT code, HSE06 single point with band energies (6 atoms, 243 k-points, bands at 4 k-points): 47 s on 16 vCPUs (Intel Xeon).", "Our DFT code, r²SCAN DFPT Γ-point phonons, permittivity and Born charges with their ground state (6 atoms, 243 k-points, further k-points of its own for the field's response): 12 s on 16 vCPUs (Intel Xeon).", "pydefect, finite-size charge corrections, 44 runs: 2 to 3 s each on 4 vCPUs, summing to 96 s.", "Its runs, timed or not, include those on the perfect crystal, and any on an element, but not those behind its hull of competing phases."]}}